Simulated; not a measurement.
{"material": "amorphous SiO₂/largely crystalline HfO₂ with an oxide layer of 75% Nb and 25% Y", "family": "dipole layers between amorphous silica and largely crystalline hafnia", "design": {"dopant": "Y", "codopant": "Nb", "share": 75}, "added_cations_1e14_per_cm2": {"Nb": 5.44, "Y": 1.81}, "method": "Learned potentials made this structure. NEP89 quenched the two films, and PET-MAD relaxed them, and then, with every mass set to 25 u, melted the middle of the stack at 5000 K, held it at 3200 K for 4.5 ps, cooled it to 1400 K in 9 ps and then to 100 K, and relaxed it. r²SCAN at 500 eV (PAW, Γ point, dipole correction) then relaxed it for up to 12 steps, towards 0.12 eV/Å. Atoms tagged 0 stayed where the potentials put them, and those tagged 2 moved as one body. The undoped stacks' and crystalline oxides' values were calculated beforehand in the DFT code, with the same PAW files. A threshold shift is the vacuum step of a blank, which is the same stack with a layer of HfO₂, less this stack's.", "check_against_measurements": "This method missed its check: for six elements, differences between mean shifts were 0.32 V off, where 0.25 was allowed and predicting no change gives 0.44. That supports a large change's direction, and not its size. The other quantities are unchecked. No measured shift was compared for Nb. Measured with Y alone, in other stacks: −0.14 V for 0.1 nm of its oxide, and −0.22 V for 0.7 nm (Zheng et al., IEEE Transactions on Electron Devices, 2022).", "limits": "There is no silicon channel, gate metal or fixed charge, and the layer was put at the interface by hand. The potentials have no explicit long-range electrostatics. PET-MAD's energies favour large dipoles more than r²SCAN's do, so it probably exaggerates differences between layers. The slab's free faces can set its gap. The melt's height is fixed by an assumed volume for each oxide, which the added thickness mostly repeats.", "note": "This is one small glass. Its step scatters from glass to glass by 0.6 to 1.2 V, depending on the layer, so only the mean of many is a prediction. A state's shares are as the DFT code divides it among the atoms, and another division would give other shares.", "zero_of_the_shifts": "The blank only adds HfO₂ to HfO₂, which should shift nothing, yet its vacuum step lies 0.26 ± 0.05 V from that of the stack with no layer, for an unknown cause. So the zero of these shifts is unsure by about that much, and those from the blank were mostly more negative than the measured ones. This layer's mean shift is negative from the blank and positive from the stack with no layer, so the calculation doesn't show which way it moves a threshold.", "threshold_shift_of_all_cells_V": {"mean": -0.268, "standard_error": 0.062, "cells": 126, "mean_from_the_stack_with_no_layer": 0.007}, "r2SCAN": {"vacuum_step_hafnia_less_silica_eV": -0.525, "slab_gap_eV": 3.222, "highest_filled_state_shares": {"O": 0.95, "Si": 0.0, "Hf": 0.05, "Nb": 0.0, "Y": 0.0}, "lowest_empty_state_shares": {"O": 0.32, "Si": 0.01, "Hf": 0.03, "Nb": 0.63, "Y": 0.0}, "threshold_shift_V": -0.271, "largest_force_left_eV_per_angstrom": 0.818, "dopants": {"Nb": {"effective_coordination_number": 4.83, "oxygen_bond_angstrom": 1.934, "share_of_its_oxygens_on_Si": 0.11, "share_of_its_oxygens_on_Hf": 0.71}, "Y": {"effective_coordination_number": 4.96, "oxygen_bond_angstrom": 2.293, "share_of_its_oxygens_on_Si": 0.4, "share_of_its_oxygens_on_Hf": 0.3}}, "Si_O_Si_bridges": 44, "oxygens_on_one_Si": 8, "O_O_bonds": 0}, "structure_from_the_learned_potentials": {"cell_angstrom": [10.5, 10.5, 30.0], "elements": "O Si O O Si O O O Si O O O Si Si O O Si O O Si Si Si O O O O O O O Si Si O O Si O Si Si O Si O O O O O O O Si O O Si O Si O Si O Si O O O Si O O O Si O O Si Si O O O O O O Hf O O Hf O Hf O Hf O O Hf O O O O O O Hf O O Hf Hf O O Hf O Hf O O O O O O Hf Hf Hf O Hf O Hf Hf O Hf O O O O Hf O O O Hf Hf O O Hf O O O Hf O O Hf O O O Hf O O O O Nb O O O O O Nb Y O O O O O Nb Nb O Nb O O O O Y O O Nb", "tags": "11101001111001111000000001101101110011010000100011111010011010010000101122212222121121212211212111112211211111222112112211221221122212111222122111111111111111111111111111", "positions_angstrom": [[0.354, 8.608, 12.559], [9.723, 9.699, 12.197], [5.954, 6.141, 9.329], [5.727, 4.44, 7.536], [5.924, 8.424, 11.109], [9.86, 3.636, 6.136], [4.069, 10.345, 7.875], [5.038, 9.838, 15.197], [0.91, 1.646, 12.051], [6.848, 3.877, 9.898], [5.81, 7.677, 12.583], [3.89, 1.062, 5.532], [5.192, 7.603, 6.32], [6.224, 0.306, 15.572], [0.757, 4.776, 10.127], [3.197, 5.822, 9.418], [1.572, 6.048, 9.5], [2.062, 2.992, 5.885], [9.553, 6.292, 6.294], [6.739, 4.906, 8.694], [4.602, 10.347, 6.33], [10.162, 10.208, 6.762], [0.714, 2.523, 8.072], [4.682, 3.587, 5.448], [3.867, 2.398, 7.791], [8.532, 9.373, 13.261], [10.09, 0.74, 12.48], [0.279, 1.008, 5.965], [8.915, 2.189, 9.542], [8.459, 8.637, 9.589], [3.622, 2.554, 6.171], [1.341, 7.298, 10.503], [2.016, 1.244, 13.143], [8.622, 8.877, 14.79], [6.201, 0.14, 6.497], [4.479, 6.776, 9.164], [1.19, 7.267, 12.141], [0.852, 1.445, 10.396], [4.22, 1.172, 8.817], [4.064, 1.234, 10.466], [7.399, 4.626, 5.56], [4.439, 8.884, 5.622], [8.222, 4.952, 8.007], [5.248, 6.187, 5.526], [5.902, 1.197, 9.046], [1.017, 6.368, 8.002], [5.783, 4.693, 5.943], [9.318, 7.638, 8.63], [0.239, 5.905, 12.408], [0.021, 4.509, 11.579], [5.925, 10.026, 11.319], [5.784, 1.005, 10.651], [0.697, 3.249, 12.318], [8.778, 4.847, 6.46], [7.644, 9.877, 15.666], [7.301, 9.563, 7.0], [8.658, 9.953, 6.221], [2.115, 4.311, 15.252], [2.572, 7.376, 12.909], [10.303, 7.266, 7.386], [6.966, 1.906, 11.379], [10.142, 0.188, 8.316], [4.367, 7.405, 7.691], [7.971, 2.979, 10.602], [7.586, 9.566, 8.602], [0.325, 8.695, 6.732], [10.347, 1.604, 9.084], [0.586, 2.57, 6.457], [8.945, 4.018, 11.416], [6.732, 8.081, 6.597], [9.315, 9.511, 10.643], [4.617, 7.985, 10.262], [8.693, 9.391, 22.538], [5.194, 6.668, 22.737], [1.695, 8.142, 24.122], [7.002, 5.326, 20.826], [3.436, 1.746, 24.546], [10.441, 0.306, 23.016], [5.187, 4.139, 22.54], [10.441, 5.555, 23.023], [5.221, 6.625, 15.175], [5.196, 8.142, 24.127], [3.317, 7.965, 20.77], [1.645, 5.142, 18.937], [6.942, 0.304, 23.024], [2.26, 10.11, 18.501], [6.94, 1.744, 24.552], [6.905, 8.123, 20.672], [10.444, 9.437, 24.49], [1.692, 6.668, 22.735], [0.058, 7.916, 20.579], [8.852, 3.772, 20.443], [1.691, 1.418, 22.73], [6.759, 0.151, 20.901], [8.688, 2.891, 24.127], [1.645, 9.269, 20.353], [7.186, 3.988, 16.77], [3.502, 5.022, 20.845], [5.403, 3.861, 20.472], [3.414, 0.029, 20.886], [1.688, 2.89, 24.124], [6.947, 9.438, 24.5], [1.813, 7.664, 18.771], [5.094, 7.62, 19.075], [3.444, 6.998, 24.546], [8.632, 7.365, 19.141], [3.202, 1.74, 16.958], [3.396, 6.473, 19.38], [6.725, 1.185, 19.101], [5.484, 5.258, 16.878], [10.44, 1.743, 24.548], [3.442, 5.555, 23.021], [8.693, 6.668, 22.736], [1.525, 3.808, 20.483], [10.457, 6.46, 19.116], [8.691, 1.421, 22.734], [9.076, 0.081, 17.216], [10.307, 9.481, 18.279], [3.446, 9.44, 24.498], [10.445, 6.996, 24.551], [3.552, 5.664, 17.374], [8.863, 9.134, 20.374], [5.199, 9.389, 22.541], [5.192, 1.417, 22.738], [8.603, 1.986, 18.331], [8.695, 8.142, 24.124], [6.941, 5.553, 23.025], [10.382, 5.259, 20.889], [7.109, 2.753, 20.478], [3.441, 0.304, 23.02], [6.932, 4.186, 24.501], [1.698, 9.389, 22.537], [2.023, 9.937, 15.621], [5.188, 2.892, 24.126], [7.897, 10.015, 18.752], [10.434, 10.41, 20.9], [5.058, 9.207, 20.471], [8.682, 4.141, 22.543], [6.946, 6.994, 24.552], [1.688, 4.139, 22.541], [1.176, 8.686, 16.958], [10.434, 4.186, 24.497], [3.437, 4.189, 24.498], [10.232, 1.542, 16.428], [6.835, 6.608, 17.422], [9.193, 3.333, 17.027], [10.424, 2.682, 20.493], [0.352, 4.046, 16.961], [5.055, 10.413, 18.815], [6.445, 1.467, 14.395], [2.535, 2.352, 19.703], [6.846, 6.712, 19.32], [3.372, 8.578, 14.516], [8.735, 3.21, 15.138], [5.132, 3.854, 15.445], [8.034, 7.353, 14.713], [5.018, 2.408, 19.171], [6.528, 1.166, 16.912], [3.445, 1.107, 18.634], [1.795, 5.462, 16.558], [0.202, 6.684, 17.081], [6.814, 3.239, 14.93], [9.019, 4.7, 18.663], [7.362, 7.912, 10.555], [6.881, 4.779, 13.629], [5.399, 5.141, 18.948], [1.738, 1.683, 15.308], [9.91, 9.104, 15.728], [2.264, 7.267, 15.847], [6.522, 6.578, 13.928]]}, "structure_after_r2SCAN": {"cell_angstrom": [10.5, 10.5, 30.0], "elements": "O Si O O Si O O O Si O O O Si Si O O Si O O Si Si Si O O O O O O O Si Si O O Si O Si Si O Si O O O O O O O Si O O Si O Si O Si O Si O O O Si O O O Si O O Si Si O O O O O O Hf O O Hf O Hf O Hf O O Hf O O O O O O Hf O O Hf Hf O O Hf O Hf O O O O O O Hf Hf Hf O Hf O Hf Hf O Hf O O O O Hf O O O Hf Hf O O Hf O O O Hf O O Hf O O O Hf O O O O Nb O O O O O Nb Y O O O O O Nb Nb O Nb O O O O Y O O Nb", "tags": "11101001111001111000000001101101110011010000100011111010011010010000101122212222121121212211212111112211211111222112112211221221122212111222122111111111111111111111111111", "positions_angstrom": [[0.405, 8.615, 12.631], [9.643, 9.58, 12.184], [5.943, 6.125, 9.347], [5.727, 4.44, 7.536], [5.875, 8.447, 11.072], [9.86, 3.636, 6.136], [4.069, 10.345, 7.875], [4.165, 9.748, 15.04], [0.734, 1.54, 12.086], [6.819, 3.845, 9.864], [5.591, 7.707, 12.486], [3.89, 1.062, 5.532], [5.192, 7.603, 6.32], [5.507, 0.053, 15.267], [0.78, 4.734, 10.144], [3.184, 5.838, 9.444], [1.556, 6.028, 9.5], [2.062, 2.992, 5.885], [9.553, 6.292, 6.294], [6.739, 4.906, 8.694], [4.602, 10.347, 6.33], [10.162, 10.208, 6.762], [0.714, 2.523, 8.072], [4.682, 3.587, 5.448], [3.867, 2.398, 7.791], [8.373, 9.05, 13.032], [9.852, 0.659, 12.441], [0.279, 1.008, 5.965], [8.903, 2.18, 9.529], [8.433, 8.604, 9.578], [3.622, 2.554, 6.171], [1.226, 7.288, 10.466], [1.693, 1.041, 13.278], [8.014, 8.578, 14.524], [6.201, 0.14, 6.497], [4.479, 6.776, 9.164], [1.11, 7.184, 12.091], [0.786, 1.377, 10.428], [4.22, 1.172, 8.817], [4.059, 1.24, 10.461], [7.399, 4.626, 5.56], [4.439, 8.884, 5.622], [8.222, 4.952, 8.007], [5.248, 6.187, 5.526], [5.899, 1.204, 9.038], [1.017, 6.368, 8.002], [5.783, 4.693, 5.943], [9.318, 7.638, 8.63], [0.133, 5.875, 12.366], [-0.027, 4.461, 11.563], [5.935, 10.044, 11.29], [5.771, 1.014, 10.646], [0.57, 3.156, 12.307], [8.778, 4.847, 6.46], [6.847, 9.548, 15.128], [7.301, 9.563, 7.0], [8.658, 9.953, 6.221], [1.243, 4.398, 14.898], [2.497, 7.247, 12.83], [10.303, 7.266, 7.386], [6.936, 1.918, 11.381], [10.142, 0.188, 8.316], [4.367, 7.405, 7.691], [7.942, 2.966, 10.583], [7.586, 9.566, 8.602], [0.325, 8.695, 6.732], [10.347, 1.604, 9.084], [0.586, 2.57, 6.457], [8.897, 4.034, 11.361], [6.732, 8.081, 6.597], [9.396, 9.374, 10.609], [4.597, 8.054, 10.164], [7.781, 9.103, 22.317], [4.281, 6.38, 22.516], [0.782, 7.854, 23.902], [6.022, 5.024, 20.571], [2.523, 1.458, 24.326], [9.528, 0.018, 22.796], [4.274, 3.85, 22.32], [9.528, 5.266, 22.803], [4.677, 6.361, 15.023], [4.283, 7.853, 23.907], [2.464, 7.738, 20.532], [0.821, 4.937, 18.689], [6.029, 0.016, 22.803], [1.304, 10.034, 18.408], [6.027, 1.456, 24.331], [6.012, 7.862, 20.484], [9.531, 9.149, 24.269], [0.779, 6.379, 22.514], [-0.789, 7.61, 20.372], [8.02, 3.381, 20.186], [0.778, 1.13, 22.51], [5.814, -0.094, 20.696], [7.775, 2.602, 23.907], [0.754, 8.997, 20.173], [6.382, 3.682, 16.55], [2.612, 4.923, 20.668], [4.404, 3.56, 20.204], [2.525, -0.211, 20.655], [0.776, 2.602, 23.903], [6.034, 9.149, 24.279], [0.959, 7.484, 18.534], [4.241, 7.442, 18.81], [2.531, 6.71, 24.326], [7.74, 7.029, 19.006], [2.071, 1.776, 17.135], [2.551, 6.271, 19.127], [5.902, 0.956, 18.939], [4.64, 4.981, 16.642], [9.528, 1.455, 24.327], [2.529, 5.267, 22.801], [7.78, 6.38, 22.515], [0.711, 3.647, 20.285], [9.579, 6.184, 18.886], [7.778, 1.133, 22.514], [8.031, -0.215, 16.988], [9.319, 9.222, 18.156], [2.533, 9.152, 24.278], [9.532, 6.707, 24.33], [2.708, 5.609, 17.038], [8.008, 8.822, 20.147], [4.286, 9.1, 22.321], [4.279, 1.129, 22.517], [7.727, 1.808, 18.281], [7.782, 7.853, 23.904], [6.028, 5.265, 22.804], [9.472, 4.956, 20.66], [6.178, 2.511, 20.338], [2.528, 0.016, 22.8], [6.019, 3.898, 24.281], [0.785, 9.101, 22.316], [0.999, 10.122, 15.653], [4.275, 2.604, 23.906], [6.974, 9.707, 18.586], [9.537, 10.127, 20.699], [4.204, 8.962, 20.247], [7.77, 3.852, 22.323], [6.033, 6.706, 24.332], [0.776, 3.851, 22.32], [0.333, 8.67, 16.886], [9.521, 3.898, 24.277], [2.524, 3.901, 24.278], [9.227, 1.28, 16.325], [6.035, 6.244, 17.278], [8.405, 3.078, 16.85], [9.706, 2.412, 20.134], [-0.38, 3.708, 16.621], [4.136, 10.243, 18.611], [5.694, 1.256, 14.164], [2.289, 2.387, 20.044], [5.917, 6.436, 19.154], [2.263, 9.063, 14.232], [7.994, 3.062, 14.911], [4.382, 3.613, 15.161], [7.508, 7.035, 14.485], [4.351, 2.238, 18.634], [6.036, 0.677, 16.672], [2.601, 0.962, 18.701], [0.952, 5.494, 16.247], [-0.679, 6.452, 16.862], [6.093, 3.044, 14.654], [8.262, 4.398, 18.435], [7.313, 7.909, 10.526], [6.205, 4.569, 13.344], [4.368, 4.939, 18.74], [0.806, 1.837, 15.397], [9.102, 8.898, 15.649], [1.372, 7.386, 15.586], [5.91, 6.358, 13.747]]}, "run_times": ["melt and quench of 2 cells with the learned potential PET-MAD, 64 runs (170 atoms): 3,307 to 7,091 s each on 4 vCPUs (AMD EPYC, Intel Xeon).", "r²SCAN relaxation, 127 runs (170 atoms): 112 to 1,051 s each on 16 vCPUs (AMD EPYC, Intel Xeon).", "HSE06 single point, 4 runs (170 atoms): 429 to 949 s each on 16 vCPUs (AMD EPYC, Intel Xeon)."]}